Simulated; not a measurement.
{"reaction": "BCl3(NHMe2) → BCl3 + HNMe2", "what": "Loss of NHMe2 from trichloro(dimethylamine)boron as a neutral molecule, in the gas", "ligands": {"NHMe2": "dimethylamine"}, "about": "Each species is calculated as one uncharged molecule in vacuum, in its lowest form found, whatever its form in a real solid, liquid or vapour. Molecules are chosen to fill series, and some have never been made.", "series": ["Loss of NHMe2 from MCl3(NHMe2) as a neutral molecule, in the gas", "Loss of L from BCl3L as a neutral molecule, in the gas", "Loss of NHMe2 from B(NHMe2)Z3 as a neutral molecule, in the gas"], "method": {"program": "The DFT code, in Gaussian basis sets, with all electrons and scalar relativity (X2C).", "structures": "Shapes, conformers and spins were searched with the learned potential OrbMol-v2. The lowest few of each spin were then relaxed in PBE0-D3(BJ), which also gave the harmonic vibrations. That used x2c-TZVPPall on C and H, and the energies' basis on other atoms.", "energies": "Single points on those structures, each with a search for lower electronic states, in x2c-TZVPPall (quadruple zeta from K on) with added diffuse functions, and with no counterpoise correction. Open shells are unrestricted, and so is a singlet where that lowers it. Each species has the spin that is lowest in ωB97M-V, which is the main method. ωB97M(2) is a double hybrid.", "CCSD(T)": "On restricted Hartree–Fock orbitals, in x2c-TZVPPall, plus MP2's change on going to x2c-QZVPPall with added diffuse functions. Hf to Hg instead have cc-pwCVTZ-PP and cc-pwCVQZ-PP, with core potentials. The valence is correlated, with any shells just under it, and the rest is frozen. It isn't extrapolated to a complete basis.", "thermal_terms": "An ideal gas at 1 bar, of rigid rotors with PBE0-D3(BJ)'s unscaled harmonic vibrations. The entropy of modes under about 100 cm⁻¹ is damped by Grimme's formula. Only one conformer counts, so entropies and free energies of floppy molecules are rough. All the methods share these terms, and the spin–orbit shift.", "charges_and_bond_orders": "Intrinsic charges and spin populations come from the DFT code's own form of intrinsic atomic orbitals, and bond orders are Wiberg–Mayer indices in similar orbitals.", "spin_orbit_coupling": "Only degenerate radicals' first-order lowering is counted, from their PBE0 orbitals, or for a free atom from the DFT code's built-in PBE atom."}, "check_against_measurements": "On 25 measured binding enthalpies of neutral ligands (mostly CO on transition metals, and amines and ethers on group 13), ωB97M-V is off by a mean of 13 kJ/mol (12%), and misses the marks that were set beforehand. Its changes between like molecules are 52% off, and 23 of the 27 clear ones have the right sign. The other methods' mean errors are PBE0-D3(BJ) 14% (a miss), r²SCAN-D4 17% (a miss), ωB97M(2) 27% (a miss), CCSD(T) 9.9% on 18. CCSD(T)'s leaves out 2 cases with a free Cu atom or opposed spins, withheld by a rule made after this check showed that such values can be far off.", "check_of_the_search": "Of 139 random reactions that were searched again, with 2.5 times the effort and other random starts, 0 of 263 species and 2 of 32 saddles came out over 4 kJ/mol lower. The largest fall in a barrier was 41 kJ/mol (13%). The reaction enthalpies moved by a mean of 0.1 kJ/mol (0.04%). That leaves out 1 whose repeat hadn't ended.", "products_less_reactants": {"enthalpy_at_298_K_kJ_per_mol": {"ωB97M-V": 135.0, "PBE0-D3(BJ)": 134.1, "r²SCAN-D4": 127.7, "ωB97M(2)": 138.2, "CCSD(T)": 138.7}, "agreement": "The 5 values agree on its sign. They span 11 kJ/mol, or 8% of ωB97M-V's.", "its_parts_kJ_per_mol": {"ωB97M-V electronic energy": 146.6, "spin–orbit shift": 0.0, "PBE0-D3(BJ) zero-point energy": -13.8, "heating to 298 K": 2.2}, "PBE0-D3(BJ)_entropy_at_298_K_J_per_mol_K": 174, "ωB97M-V_Gibbs_energy_at_1_bar_kJ_per_mol": {"298 K": 83, "500 K": 47, "700 K": 13}, "D3(BJ)_dispersion's_part_of_PBE0's_value_kJ_per_mol": 19.0}, "the_broken_bond_in_PBE0-D3(BJ)": {"ligand": "NHMe2", "distances_Å": {"B–N": 1.625}, "bond_order": 0.71, "relaxed_force_constant_N_per_m": 208, "ligand's_intrinsic_charge_e": 0.49, "ligand's_Bader_charge_e": 0.09, "electronic_energy_to_part_the_unrelaxed_fragments_kJ_per_mol": 269, "their_relaxation_afterwards_kJ_per_mol": {"the rest": -116, "the ligand": -7}}, "ceilings_on_the_rate": {"method": "A rough ceiling, as no path was searched: the equilibrium constant, times the rate at which the two products would rejoin if every collision of hard spheres 5 Å across did so, and at most kT/h. A barrier to rejoining, a change of spin or the need to line up makes the real rate lower, perhaps by powers of ten. It's the forward rate alone, in the high-pressure limit, so a small molecule at a reactor's pressure can be far slower, and a surface far faster. The rates aren't checked against measurements, and an error of 10 kJ/mol changes one 8-fold at 300 °C. The methods share their entropies, whose error can be tenfold too, and isn't in the spread.", "200 °C": {"log10_of_the_rate_per_s": {"ωB97M-V": 4.1, "PBE0-D3(BJ)": 4.2, "r²SCAN-D4": 4.9, "ωB97M(2)": 3.7, "CCSD(T)": 3.7}, "spread_across_methods_in_powers_of_ten": 1.2, "in_ωB97M-V": {"set_by": "the products' parting", "ΔH_kJ_per_mol": 133, "log10_of_the_prefactor_of_exp(−ΔH/RT)_per_s": 18.8}}, "300 °C": {"log10_of_the_rate_per_s": {"ωB97M-V": 6.6, "PBE0-D3(BJ)": 6.7, "r²SCAN-D4": 7.3, "ωB97M(2)": 6.3, "CCSD(T)": 6.3}, "spread_across_methods_in_powers_of_ten": 1.0, "in_ωB97M-V": {"set_by": "the products' parting", "ΔH_kJ_per_mol": 132, "log10_of_the_prefactor_of_exp(−ΔH/RT)_per_s": 18.7}}, "400 °C": {"log10_of_the_rate_per_s": {"ωB97M-V": 8.4, "PBE0-D3(BJ)": 8.5, "r²SCAN-D4": 9.0, "ωB97M(2)": 8.2, "CCSD(T)": 8.1}, "spread_across_methods_in_powers_of_ten": 0.9, "in_ωB97M-V": {"set_by": "the products' parting", "ΔH_kJ_per_mol": 131, "log10_of_the_prefactor_of_exp(−ΔH/RT)_per_s": 18.5}}}, "species": [{"species": "BCl3(NHMe2)", "name": "trichloro(dimethylamine)boron", "formula": "C2H7BCl3N", "spin": "singlet", "starts_relaxed": {"by the learned potential": 32, "by DFT, until clearly higher": 1}, "in_PBE0-D3(BJ)": {"bonds_to_the_centre": [{"ligand": "Cl", "count": 3, "distances_Å": {"B–Cl": 1.827}, "bond_order": 0.98, "relaxed_force_constant_N_per_m": 238, "ligand's_intrinsic_charge_e": -0.2}, {"ligand": "NHMe2", "count": 1, "distances_Å": {"B–N": 1.625}, "bond_order": 0.71, "relaxed_force_constant_N_per_m": 208, "ligand's_intrinsic_charge_e": 0.49}], "angles_degrees": {"Cl–B–Cl": [111, 113], "Cl–B–N": [106, 108]}, "centre's_charge_e": {"intrinsic": 0.13, "Bader": 2.05}, "dipole_moment_D": 6.45, "highest_filled_level_eV": -7.92, "orbital_gap_eV": 7.26, "zero_point_energy_kJ_per_mol": 277.0, "entropy_at_298_K_J_per_mol_K": 387, "strongest_harmonic_infrared_bands_[cm⁻¹,km/mol]": [[751, 125], [794, 378], [934, 37], [1146, 50], [3084, 38]], "atoms_Å": "B 0.000 0.000 0.000; Cl 0.219 -1.715 -0.590; Cl -1.659 0.681 -0.389; Cl 1.318 1.133 -0.592; C -0.952 -0.804 2.282; N 0.113 -0.019 1.621; C 1.440 -0.445 2.118; H -1.920 -0.440 1.952; H -0.836 -1.844 1.987; H -0.854 -0.708 3.362; H -0.017 0.960 1.869; H 1.462 -0.361 3.204; H 2.206 0.181 1.671; H 1.596 -1.478 1.819"}}, {"species": "BCl3", "name": "boron trichloride", "formula": "BCl3", "spin": "singlet", "starts_relaxed": {"by the learned potential": 16, "by DFT, until clearly higher": 3}, "in_PBE0-D3(BJ)": {"bonds_to_the_centre": [{"ligand": "Cl", "count": 3, "distances_Å": {"B–Cl": 1.737}, "bond_order": 1.21, "relaxed_force_constant_N_per_m": 364, "ligand's_intrinsic_charge_e": -0.05}], "angles_degrees": {"Cl–B–Cl": [120]}, "centre's_charge_e": {"intrinsic": 0.14, "Bader": 2.07}, "dipole_moment_D": 0.0, "highest_filled_level_eV": -9.11, "orbital_gap_eV": 7.33, "zero_point_energy_kJ_per_mol": 20.2, "entropy_at_298_K_J_per_mol_K": 290, "strongest_harmonic_infrared_bands_[cm⁻¹,km/mol]": [[252, 1], [456, 4], [973, 698]], "atoms_Å": "B 0.000 0.000 0.000; Cl 0.455 -1.062 -1.298; Cl -0.005 1.720 -0.246; Cl -0.449 -0.658 1.544"}}, {"species": "HNMe2", "name": "dimethylamine", "formula": "C2H7N", "smiles": "CNC", "spin": "singlet"}], "run_times": ["search over shapes, conformers and spins, with the learned potential OrbMol-v2, 3 runs (4 to 14 atoms): 15 to 63 s each on 4 vCPUs (AMD EPYC).", "PBE0-D3(BJ) relaxations and vibrations, in the DFT code (14 atoms): 135 s on 8 vCPUs (AMD EPYC).", "single points in four functionals, with PBE0's charges and bond orders, in the DFT code (14 atoms): 74 s on 8 vCPUs (AMD EPYC).", "PBE0-D3(BJ) relaxations and vibrations, in the DFT code, 2 runs (4 to 10 atoms): 17 to 41 s each on 4 vCPUs (AMD EPYC).", "single points in four functionals, with PBE0's charges and bond orders, in the DFT code, 2 runs (4 to 10 atoms): 14 to 28 s each on 4 vCPUs (AMD EPYC).", "CCSD(T) in a triple-zeta basis, and MP2 in a quadruple-zeta one, in the DFT code (14 atoms): 131 s on 16 vCPUs (AMD EPYC).", "CCSD(T) in a triple-zeta basis, and MP2 in a quadruple-zeta one, in the DFT code, 2 runs (4 to 10 atoms): 7 to 11 s each on 8 vCPUs (AMD EPYC).", "PBE0-D3(BJ) single points of the two unrelaxed fragments, in the DFT code (4 atoms): 7 s on 4 vCPUs (AMD EPYC)."]}